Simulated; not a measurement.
{"formula": "CaLa5In3", "space_group": "P-62m", "property": "Bader charges", "method": {"name": "r²SCAN, with Bader's analysis of the density", "program": "our DFT code", "known_error": "In our tests on over 100 crystals, our DFT code's and VASP's mean charges of an element differed by 0.01 e in the median, and by about 0.3 e at most, in perchlorates, where our DFT code's match a calculation with all the electrons."}, "notes": ["Sites are numbered by element in the order of the structure's list, and are given only where an element's atoms differ by 0.05 e or more.", "A Bader charge is not an oxidation state: in a salt it's usually smaller, and in an alloy it also counts how the atoms share the space.", "Our own script averages the atoms' charges, and gives any maximum of the density on a bond between two like atoms of a non-metal or metalloid to those atoms.", "Electrons between the atoms, as in an electride, count as an atom's unless the density has a maximum there."], "caution": "The crystal's structure or ground state is in some doubt; see the notes after the results.", "values": {"mean_charges_e": {"Ca": 1.2, "La": 0.92, "In": -1.93}, "charges_of_unlike_sites_e": {"La1": 1.06, "La2": 1.01, "La3": 0.75, "In1": -1.97, "In2": -1.89}, "mean_basin_volumes_Å3": {"Ca": 17.9, "La": 29.0, "In": 44.6}}, "structure": {"cell": {"a": 9.834, "c": 7.078}, "sites": [["Ca", "2e", 0, 0, 0.2457], ["La", "3f", 0.3415, 0, 0], ["La", "3g", 0.6744, 0, 0.5], ["La", "4h", "1/3", "2/3", 0.2744], ["In", "3f", 0.6748, 0, 0], ["In", "3g", 0.3362, 0, 0.5]], "relaxed_in": "r²SCAN", "starting_structure": "a calculated one from the Alexandria database"}, "ground_state": {"method": "r²SCAN", "program": "our DFT code", "energy_above_hull_meV_per_atom": 0, "magnetic_order": "ferromagnetic"}, "notes_on_the_results": {"notes": ["The remaining notes are on the crystal's structure and ground state.", "The crystal's relaxation began in space group P6_3/mcm with 18 atoms in the primitive cell, and didn't keep that symmetry.", "DFT often gives a metal weak moments that the real one lacks, so this one's may not be real."]}, "run_times": {"this_property": ["Our DFT code, r²SCAN single point with Bader charges (36 atoms, 100 k-points, spin-polarised): 5.6 min on 16 vCPUs (AMD EPYC)."]}}